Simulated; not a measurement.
{"formula": "Cu7Ga", "space_group": "Fm-3m", "property": "electric field gradients and quadrupole couplings", "method": {"name": "r²SCAN", "program": "dft", "known_error": "In our tests on 74 crystals, 83 quadrupole couplings of various elements lay typically 10% from the measured ones, and within 25% four times in five, though small ones can be far off."}, "notes": ["The gradients are for atoms at rest. Vzz is the tensor's principal value of largest size. A coupling is the size of eQVzz/h, for the isotope's tabulated quadrupole moment Q (Stone, IAEA, INDC(NDS)-0833, 2021). A site's number counts its element's sites in the structure's order."], "values": {"sites": {"Cu1": {"Vzz_1e21_V_per_m2": 0.0}, "Cu2": {"Vzz_1e21_V_per_m2": 2.01, "asymmetry": 0.59, "Vzz_axis": "along ⟨110⟩ (towards a neighbouring Ga)", "isotope": "63Cu", "quadrupole_coupling_size_MHz": 10.7, "highest_NQR_line_MHz": 5.64}, "Ga": {"Vzz_1e21_V_per_m2": 0.0}}}, "structure": {"cell": {"a": 7.226}, "sites": [["Cu", "4a", 0, 0, 0], ["Cu", "24d", 0, 0.25, 0.25], ["Ga", "4b", 0.5, 0.5, 0.5]], "relaxed_in": "r²SCAN", "starting_structure": "a calculated one from the Alexandria database"}, "ground_state": {"method": "r²SCAN", "program": "dft", "energy_above_hull_meV_per_atom": 3, "magnetic_order": "none"}, "notes_on_the_results": {"notes": ["By Löwdin's projections, Cu2's d orbitals hold 9.78 electrons, and dxy + dx²−y² − (dxz + dyz)/2 − dz² is +0.04, with z along the axis of Vzz. These counts move charge from anions to cations, so they compare only between sites with like neighbours, and to about 0.03 electron. A positive imbalance makes Vzz more positive, but uneven p orbitals, which aren't counted, often outweigh it."]}, "run_times": {"this_property": ["r²SCAN single point with electric field gradients, 2 runs (8 atoms): 13 s (2,000 k-points) and 23 s (16×16×16 k-mesh) on 4 vCPUs (AMD EPYC).", "r²SCAN single point (8 atoms, 1,024 k-points): 11 s on 4 vCPUs (AMD EPYC).", "Together these used 3.1 vCPU-minutes."]}}